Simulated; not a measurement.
{"formula": "BaTiO3", "space_group": "Pm-3m", "property": "relaxed structure and ground state", "method": {"name": "B3LYP", "program": "dft", "in_general": "The crystal is relaxed with density functional theory in a plane-wave PAW code, using B3LYP, a hybrid functional that was fitted to molecules, with a fifth of exact exchange, with spin. DFT starts from a learned potential's guess (PET-MAD or PET-OMat) where that lies near the starting structure, and from the starting structure too where the guess goes far. A few collinear magnetic orders are tried wherever a moment survives, and the relaxation keeps the starting symmetry unless such an order lowers it. All this is at 0 K, for perfectly ordered crystals, without zero-point energy, spin–orbit coupling, a Hubbard U or long-range dispersion forces. Here r²SCAN relaxes each crystal first and searches its magnetic orders. B3LYP then relaxes it again on a coarser k-mesh, and its energy is corrected to the usual mesh by the change that r²SCAN shows between the two. In HSE06, where we tested it, that leaves an error of about 2 meV per atom in an insulator, and up to 20 in a metal. Where both functionals give a crystal no moments and a gap of over 0.15 eV, and r²SCAN shows that the coarser mesh displaces its structure, that is corrected in the same way."}, "structure": {"cell": {"a": 4.018}, "sites": [["Ba", "1a", 0, 0, 0], ["Ti", "1b", 0.5, 0.5, 0.5], ["O", "3c", 0, 0.5, 0.5]], "relaxed_in": "B3LYP", "starting_structure": "a calculated one from the Materials Project", "before_relaxation": {"space_group": "Pm-3m", "cell": {"a": 3.993}, "sites": [["Ba", "1a", 0, 0, 0], ["Ti", "1b", 0.5, 0.5, 0.5], ["O", "3c", 0, 0.5, 0.5]]}}, "values": {"volume_Å3_per_atom": 12.98, "density_g_per_cm3": 5.97, "band_gap_eV": 3.49, "least_direct_gap_eV": 3.57, "magnetic_order": "none"}, "measured": ["Measured at 298 K, in space group P4mm: a = 3.990 Å and c = 4.023 Å (Aimi et al., Journal of the Ceramic Society of Japan, 2020; COD 1559964). The relaxed volume is 1.3% larger. The relaxed crystal is more symmetric than the measured one: its cell's shape differs by strains of up to 0.6%, and its atoms are displaced by up to 0.11 Å."], "notes_on_the_results": {"notes": ["Relaxed BaTiO₃: space group Pm-3m, 5 atoms in the primitive cell, 12.98 Å³ per atom, 5.97 g/cm³", "Neighbours: Ba has 12 O at 2.84 Å [BaO₁₂ cuboctahedron]. Ti has 6 O at 2.01 Å [TiO₆ octahedron]. O has 2 Ti at 2.01 Å (180° apart) and 4 Ba at 2.84 Å. The shortest Ba–Ti distance is 3.48 Å.", "Formation energy: −3.352 eV per atom, from bcc Ba (space group Im-3m), hcp Ti (space group P6_3/mmc) and O₂ molecules.", "Magnetism: no moments.", "r²SCAN had relaxed the crystal to 12.74 Å³ per atom.", "Band gap (B3LYP): 3.49 eV, indirect, from R to Γ. The least direct gap is 3.57 eV, at Γ. On this structure r²SCAN's gap is 2.13 eV, and its least direct gap is 2.25 eV."]}, "run_times": {"this_calculation": ["The learned potential PET-MAD, first guess at the structure, which DFT may not use (5 atoms): 10 s on 4 vCPUs (AMD EPYC).", "r²SCAN single point, 4 runs (5 atoms): from 1 s (5×5×5 k-mesh) to 3 s (686 k-points) on 4 vCPUs (AMD EPYC), summing to 8 s.", "r²SCAN relaxation (5 atoms, 128 k-points, 3 steps): 2 s on 4 vCPUs (AMD EPYC).", "B3LYP relaxation (5 atoms, 5×5×5 k-mesh, 4 steps): 18 s on 16 vCPUs (AMD EPYC).", "r²SCAN single point with band energies, 2 runs (5 atoms, 128 k-points): 2 s (bands at 45 k-points) and 3 s (bands at 4 k-points) on 4 vCPUs (AMD EPYC).", "B3LYP single point (5 atoms, 128 k-points): 9 s on 16 vCPUs (AMD EPYC).", "Together these used 8.9 vCPU-minutes."]}}